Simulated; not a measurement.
{"series": "Capture at the (+1/0) level of Ca on a cation's site, in several hosts", "what_changes": "the host", "about": "These values are gathered from the members' own records, and the series may have further members that aren't given here. A pair of members is compared in the methods that have both. The methods disagree on it if two put it in opposite orders, each by more than any stated margin, and it's otherwise too close to tell if one is within that margin. Signs are counted likewise. A percentage is null where the mean size is within the margin. Agreement between methods doesn't show that they're right.", "quantities": [{"quantity": "the level above the valence band, in eV"}, {"quantity": "the mean of the two charges' relaxation energies, in eV", "methods_and_checks": ["DFT, in supercells of 120 to 224 sites, with the screened hybrid HSE06, r²SCAN with 1/ε∞ of exact exchange (DD-r²SCAN), the middle-range hybrid HISS and plain r²SCAN. Each has its own band edges and its own curves, along the line between the two charges' minima. A small v is a vacancy. These missed their lab check: 20 in HSE06, mostly in GaN, were too large by 0.17 eV on average (53% of their mean), as an offset and not a factor, though changes within a host were good to 28%."], "members": [{"member": "Ca_In in bixbyite In₂O₃", "note": "It lies on site 1 of In's 2 kinds (6 O at a mean 2.18 Å in the crystal). Its own record has further notes. HSE06's, DD-r²SCAN's and HISS's rest on an extended curve.", "HSE06": 1.04, "DD-r²SCAN": 1.16}, {"member": "Ca_Sn in rutile SnO₂", "note": "Its own record has further notes. HSE06's and DD-r²SCAN's rest on an extended curve.", "HSE06": 1.09, "DD-r²SCAN": 1.25, "HISS": 1.36, "r²SCAN": 0.35}, {"member": "Ca_Ga in β-Ga₂O₃", "note": "It lies on site 2 of Ga's 2 kinds (6 O at a mean 2.00 Å in the crystal). Its own record has further notes. HSE06's rests on an extended curve."}, {"member": "Ca_La in rhombohedral LaAlO₃", "note": "Its own record has further notes. HSE06's, DD-r²SCAN's and HISS's rest on an extended curve.", "HSE06": 0.87, "HISS": 1.26}, {"member": "Ca_Al in wurtzite AlN", "note": "Its own record has further notes. r²SCAN's rests on an extended curve.", "HSE06": 0.67, "DD-r²SCAN": 0.84, "HISS": 0.91, "r²SCAN": 0.39}, {"member": "Ca_Y in bixbyite Y₂O₃", "note": "It lies on site 1 of Y's 2 kinds (6 O at a mean 2.28 Å in the crystal). Its own record has further notes. HSE06's, DD-r²SCAN's and HISS's rest on an extended curve.", "HSE06": 1.09, "HISS": 1.38}, {"member": "Ca_Al in α-Al₂O₃", "note": "Its own record has further notes. HSE06's and r²SCAN's rest on an extended curve.", "HSE06": 1.33, "DD-r²SCAN": 1.67, "HISS": 1.65}]}, {"quantity": "the classical barrier to capturing an electron, in eV, where the level is in the gap and the curves give one under 2.5", "methods_and_checks": ["DFT, in supercells of 120 to 224 sites, with the screened hybrid HSE06, r²SCAN with 1/ε∞ of exact exchange (DD-r²SCAN), the middle-range hybrid HISS and plain r²SCAN. Each has its own band edges and its own curves, along the line between the two charges' minima. A small v is a vacancy. These missed their lab check: half of 16 in HSE06 were 0.12 to 2.3 eV where the measured activation energy is under 0.09, so a high one doesn't show that the real capture is slow."], "members": [{"member": "Ca_In in bixbyite In₂O₃", "note": "It lies on site 1 of In's 2 kinds (6 O at a mean 2.18 Å in the crystal). Its own record has further notes. HSE06's, DD-r²SCAN's and HISS's rest on an extended curve."}, {"member": "Ca_Sn in rutile SnO₂", "note": "Its own record has further notes. HSE06's is 0.4 to 0.6, by where the extension begins. DD-r²SCAN's and HISS's rest on an extended curve. In HSE06 the range of the electron's barrier includes an extension from a point at which two orbitals seem to mix, which tends to be too high."}, {"member": "Ca_Ga in β-Ga₂O₃", "note": "It lies on site 2 of Ga's 2 kinds (6 O at a mean 2.00 Å in the crystal). Its own record has further notes. HSE06's is 1.1 to 2.0, by where the extension begins. DD-r²SCAN's and HISS's rest on an extended curve. In HSE06 the range of the electron's barrier includes an extension from a point at which two orbitals seem to mix, which tends to be too high."}, {"member": "Ca_La in rhombohedral LaAlO₃", "note": "Its own record has further notes. HSE06's is over 2.5."}, {"member": "Ca_Al in wurtzite AlN", "note": "Its own record has further notes. HSE06's is over 2.5."}, {"member": "Ca_Y in bixbyite Y₂O₃", "note": "It lies on site 1 of Y's 2 kinds (6 O at a mean 2.28 Å in the crystal). Its own record has further notes. HSE06's is over 2.5."}, {"member": "Ca_Al in α-Al₂O₃", "note": "Its own record has further notes. HSE06's is over 2.5."}]}, {"quantity": "the classical barrier to capturing a hole, in eV, where the level is in the gap and the curves give one under 2.5", "methods_and_checks": ["DFT, in supercells of 120 to 224 sites, with the screened hybrid HSE06, r²SCAN with 1/ε∞ of exact exchange (DD-r²SCAN), the middle-range hybrid HISS and plain r²SCAN. Each has its own band edges and its own curves, along the line between the two charges' minima. A small v is a vacancy. These missed their lab check: half of 16 in HSE06 were 0.12 to 2.3 eV where the measured activation energy is under 0.09, so a high one doesn't show that the real capture is slow."], "members": [{"member": "Ca_In in bixbyite In₂O₃", "note": "It lies on site 1 of In's 2 kinds (6 O at a mean 2.18 Å in the crystal). Its own record has further notes. HSE06's, DD-r²SCAN's and HISS's rest on an extended curve.", "HSE06": 0.09, "DD-r²SCAN": 0.0, "HISS": 0.04}, {"member": "Ca_Sn in rutile SnO₂", "note": "Its own record has further notes. HSE06's and DD-r²SCAN's rest on an extended curve.", "DD-r²SCAN": 0.01, "HISS": 0.03}, {"member": "Ca_Ga in β-Ga₂O₃", "note": "It lies on site 2 of Ga's 2 kinds (6 O at a mean 2.00 Å in the crystal). Its own record has further notes. HSE06's and DD-r²SCAN's rest on an extended curve.", "DD-r²SCAN": 0.0}, {"member": "Ca_La in rhombohedral LaAlO₃", "note": "Its own record has further notes. HSE06's, DD-r²SCAN's and HISS's rest on an extended curve.", "DD-r²SCAN": 0.04}, {"member": "Ca_Al in wurtzite AlN", "note": "Its own record has further notes. HSE06's and DD-r²SCAN's rest on an extended curve.", "DD-r²SCAN": 0.01, "HISS": 0.0, "r²SCAN": 0.08}, {"member": "Ca_Y in bixbyite Y₂O₃", "note": "It lies on site 1 of Y's 2 kinds (6 O at a mean 2.28 Å in the crystal). Its own record has further notes. HSE06's, DD-r²SCAN's and HISS's rest on an extended curve.", "DD-r²SCAN": 0.0, "HISS": 0.04}, {"member": "Ca_Al in α-Al₂O₃", "note": "Its own record has further notes. HSE06's, DD-r²SCAN's, HISS's and r²SCAN's rest on an extended curve.", "DD-r²SCAN": 0.01, "HISS": 0.04}]}]}